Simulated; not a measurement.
{"formula": "NaBa3TaO6", "space_group": "R-3c", "property": "lattice thermal conductivity", "of": {"temperature_K": 300}, "method": {"name": "the phonons' Boltzmann equation with three-phonon, four-phonon and isotope scattering, and wave-like tunnelling between branches, on forces from r²SCAN", "program": "The DFT code, phono3py 4.13 and FourPhonon 1.3, with our own scripts for the force constants", "known_error": "In our test of r²SCAN near 300 K on 44 crystals that are bonded in three dimensions, it lay typically 13% above single crystals' measured values and 50% above polycrystals', and one in ten was off by a factor of 2."}, "notes": ["The crystal is taken as perfectly ordered, and any mixing of its elements on one kind of site, as in a solid solution, would usually lower the conductivity, and greatly if their masses differ widely.", "The conductivity is a mean over directions, for the perfect lattice as it is at 0 K, whether or not that survives to this temperature.", "The force constants were fitted to the forces in 64 randomly displaced supercells, with Born charges found by perturbation theory with r²SCAN.", "The strongest bonds set the cubic forces' share, which says little of a loosely held atom.", "The carriers' medians are weighted by the heat that each mode carries, and that of the free path needn't be the product of the other two. These medians follow whichever modes still carry the heat, so more scattering can raise them.", "Branches are counted from the lowest at each wavevector.", "The phonons' mesh has 375 wavevectors, and a listed mode's share of the heat is that of all its equivalent wavevectors together. The modes nearest Γ also stand for the longer waves that the mesh misses, so their shares, and those of the lowest frequencies, depend on the mesh.", "Tunnelling between branches is in the conductivity, and is left out of the shares of the heat and of the medians.", "Wavevectors q are in the reciprocal axes of the conventional cell.", "The values leave out spin–orbit coupling.", "The remaining notes are on the crystal's structure and ground state.", "In a wide-gap oxide of Ti, V, Nb, Ta, Mo or W, the gap in r²SCAN is typically 0 to 15% below the measured edge of absorption, by our tests."], "structure": {"cell": {"a": 10.296, "c": 11.936}, "sites": [["Na", "6a", 0, 0, 0.25], ["Ba", "18e", 0.3513, 0, 0.25], ["Ta", "6b", 0, 0, 0], ["O", "36f", 0.0202, 0.1683, 0.4021]], "relaxed_in": "r²SCAN", "starting_structure": "a calculated one from the Materials Project"}, "values": {"conductivity_W_per_m_K": 3.5, "conductivity_by_axis_W_per_m_K": {"a": 3.4, "b": 3.4, "c": 3.7}, "isotopically_pure_conductivity_W_per_m_K": 3.5, "conductivity_in_100_nm_grains_W_per_m_K": 2.5, "conductivity_by_axis_within_one_100_nm_grain_W_per_m_K": {"a": 2.4, "b": 2.4, "c": 2.6}, "frequency_below_which_heat_is_carried_in_100_nm_grains_cm-1": {"50%": 59, "90%": 199}, "percent_of_heat_by_the_lowest_three_branches_in_100_nm_grains": 61, "lattice_thermal_diffusivity_mm2_per_s": 1.6, "isochoric_heat_capacity_MJ_per_m3_K": 2.13, "heat_carriers": {"median_free_path_nm": 36, "median_speed_km_per_s": 2.4, "median_lifetime_ps": 13, "percent_of_heat_capacity_that_carries_half_the_heat": 0.79}, "frequency_below_which_heat_is_carried_cm-1": {"50%": 45, "90%": 133}, "percent_of_heat_by_frequency_cm-1": {"0 to 50": 55, "50 to 100": 26, "100 to 150": 11, "150 to 200": 2, "200 to 250": 1, "250 to 300": 1, "300 to 350": 2, "over 350": 4}, "percent_of_heat_by_branch": {"1": 19, "2": 25, "3": 28, "4": 2, "5": 1, "6": 1, "7 to 66": 24}, "modes_that_carry_the_most_heat": [{"branch": 3, "at": "q = (1/5, 0, 0)", "equivalent_wavevectors": 6, "frequency_cm-1": 37, "speed_km_per_s": 4.8, "lifetime_ps": 27, "percent_of_heat": 7.2}, {"branch": 3, "at": "q = (0, 0, 1/5)", "equivalent_wavevectors": 2, "frequency_cm-1": 27, "speed_km_per_s": 4.7, "lifetime_ps": 75, "percent_of_heat": 4.7}, {"branch": 3, "at": "q = (1/5, 0, 1/5)", "equivalent_wavevectors": 6, "frequency_cm-1": 43, "speed_km_per_s": 4.4, "lifetime_ps": 21, "percent_of_heat": 3.7}, {"branch": 2, "at": "q = (1/5, 0, 0)", "equivalent_wavevectors": 6, "frequency_cm-1": 19, "speed_km_per_s": 2.6, "lifetime_ps": 48, "percent_of_heat": 3.6}, {"branch": 3, "at": "q = (0, 1/5, 1/5)", "equivalent_wavevectors": 6, "frequency_cm-1": 44, "speed_km_per_s": 4.5, "lifetime_ps": 18, "percent_of_heat": 3.4}, {"branch": 2, "at": "q = (1/5, 0, 1/5)", "equivalent_wavevectors": 6, "frequency_cm-1": 26, "speed_km_per_s": 2.8, "lifetime_ps": 45, "percent_of_heat": 3.1}, {"branch": 2, "at": "q = (0, 1/5, 1/5)", "equivalent_wavevectors": 6, "frequency_cm-1": 26, "speed_km_per_s": 2.7, "lifetime_ps": 46, "percent_of_heat": 3.0}, {"branch": 1, "at": "q = (1/5, 0, 0)", "equivalent_wavevectors": 6, "frequency_cm-1": 18, "speed_km_per_s": 2.4, "lifetime_ps": 29, "percent_of_heat": 1.9}], "heat_capacity_weighted_anharmonic_linewidth_percent_of_frequency": 2.7, "cubic_forces_at_classical_thermal_displacements_percent_of_harmonic": 18, "four_phonon_percent_of_heat_carrying_phonons_scattering": 6, "tunnelling_percent_of_conductivity": 10}, "ground_state": {"method": "r²SCAN", "program": "dft", "energy_above_hull_meV_per_atom": 0, "magnetic_order": "none"}, "notes_on_the_results": {"notes": ["The conductivity would be 6% higher without four-phonon scattering, and unchanged in the relaxation-time approximation.", "Our own correction for the longest sound waves, which phono3py's mesh samples poorly, gives 13% of the conductivity.", "The grains' walls are taken to scatter every phonon. The conductivity in grains includes 0.34 W/(m K) of tunnelling, which was calculated again with the walls' scattering added to the modes' widths. The values by axis within one grain include tunnelling.", "Tunnelling isn't calculated again for the mean values without four-phonon scattering and with one isotope of each element, but is held at 0.34 W/(m K).", "By the fitted force constants, the lowest optical mode at Γ is 75 cm⁻¹, moving the atoms mostly perpendicular to c, with 90% of its kinetic energy on Ba; and the lowest mode of the waves that double the cell, at q = (0, 1/2, 1), is 56 cm⁻¹, moving the atoms mostly perpendicular to c, with 62% of its kinetic energy on Ba and 28% on Ta. A mode can be low because its atoms are heavy, so these shares needn't show which atom is held most loosely.", "A separate calculation of its harmonic spectrum, by frozen waves, found no imaginary mode at its own wavevectors."]}, "run_times": {"this_property": ["Drawing of randomly displaced supercells: 2 s on 4 vCPUs (AMD EPYC).", "r²SCAN single point, 68 runs: from 7 s (66 atoms, 4 k-points) to 46 s (110 atoms, 2×2×2 k-mesh) on 16 vCPUs (AMD EPYC), summing to 17 min.", "r²SCAN DFPT permittivity and Born charges with their ground state (22 atoms, 32 k-points, further k-points of its own for the field's response): 14 s on 16 vCPUs (AMD EPYC).", "phono3py and FourPhonon, phonon Boltzmann transport with three-phonon scattering and randomly sampled four-phonon processes, after a fit of force constants to given forces (22 atoms, 375 three-phonon q-points): 5.7 min on 16 vCPUs (AMD EPYC).", "Together these used 6.1 vCPU-hours."]}}